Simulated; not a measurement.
{"formula": "Nb5AlSn2", "space_group": "I4/mcm", "property": "orbital make-up of the electronic states", "method": {"name": "r²SCAN, with Löwdin's projections of the states", "program": "our DFT code", "known_error": "In our tests on 61 crystals, our DFT code and VASP agreed within 0.05 eV on a centre and 1 point on a share nine times in ten, but another choice of orbitals often changes a share by 10 to 60% of itself, and typically moves a centre by 0.1 eV, or by 0.3 for an early metal's d and 0.7 for a metal's p."}, "notes": ["Our DFT code projects the states on free atoms' orbitals, made orthogonal by Löwdin's method, and our own script averages over energy, so counts and shares are approximate.", "A shell's centre is the mean energy of the middle 80% of its filled states, over all its element's atoms, and its marks are the means around their 10% and 90% points. Its count includes its share of the bonds, so a formally empty shell has one too.", "Energies are from the Fermi level, and states are counted down to −17 eV. A shell may have gaps between its marks, so its centre is a mean and needn't be a level. Weight in a distant band can pull a mark far out, and the centre too.", "Densities of states are of both spins, and are converged to about 5%, except beside narrow peaks and in dips. Those at the Fermi level are averaged over about 0.1 eV, so beside a steep edge they take in its tail.", "The rest of the states lies in shells that aren't named, such as most elements' outer s, or in no orbital, as between the atoms. Most metals' empty p shells aren't projected on, so their neighbours' counts and shares take in part of that weight.", "These states are calculated without spin–orbit coupling, which would split Sn 5p."], "structure": {"cell": {"a": 10.691, "c": 5.169}, "sites": [["Nb", "4b", 0, 0.5, 0.25], ["Nb", "16k", 0.0715, 0.2175, 0], ["Al", "4a", 0, 0, 0.25], ["Sn", "8h", 0.1683, 0.6683, 0]], "relaxed_in": "r²SCAN", "starting_structure": "a calculated one from the Materials Cloud three-dimensional crystals database, as copied in the data set Massive Atomic Diversity"}, "values": {"filled_shells": {"Nb 4d": {"electrons_per_atom": 4.3, "centre_eV": -2.0, "lower_mark_eV": -4.8, "upper_mark_eV": -0.5}, "Al 3p": {"electrons_per_atom": 2.2, "centre_eV": -2.92, "lower_mark_eV": -6.1, "upper_mark_eV": -1.2}, "Sn 5s": {"electrons_per_atom": 1.2, "centre_eV": -8.34, "lower_mark_eV": -9.4, "upper_mark_eV": -5.3}, "Sn 5p": {"electrons_per_atom": 2.8, "centre_eV": -3.24, "lower_mark_eV": -5.1, "upper_mark_eV": -1.4}}, "states_at_the_fermi_level_per_eV_per_atom": 0.57, "mean_states_per_eV_per_atom_in_ranges_from_the_fermi_level": {"−1.5 to 0 eV": 0.84, "−0.3 to 0 eV": 0.63, "0 to 0.3 eV": 0.55, "0 to 1.5 eV": 0.68}, "shares_at_the_fermi_level_percent": {"Nb 4d": 84, "Sn 5p": 6, "Al 3p": 3, "Sn 5s": 1, "the rest": 6}, "states_at_the_fermi_level_per_eV_per_atom_of_its_element": {"Nb 4d": 0.76, "Al 3p": 0.15, "Sn 5s": 0.014, "Sn 5p": 0.13}}, "ground_state": {"method": "r²SCAN", "program": "our DFT code", "energy_above_hull_meV_per_atom": 0, "magnetic_order": "none"}, "notes_on_the_results": {"notes": ["Within 1.5 eV of the Fermi level the density of states, per eV and atom and averaged over about 0.1 eV, is highest (1.41) at −1.15 eV. Within 1.5 eV of the Fermi level it is lowest (0.50) at +0.40 eV."]}, "run_times": {"this_property": ["Our DFT code, r²SCAN single point with density of states (16 atoms, 8×8×8 k-mesh, 14×14×14 k-mesh for the density of states): 47 s on 16 vCPUs (AMD EPYC)."]}}